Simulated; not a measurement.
{"fragment": "HCOO", "formula": "CHO2", "covered_by": "F*, 12 in the cell, or 11.9 a nm²", "face": "Rh(111)", "about": "Part of a network of reactions for the thermal atomic layer deposition of Rh on itself. The slab was cut from the crystal at rev-vdW-DF2's lattice (a = 3.811 Å), and is 6.6 Å thick, with its lowest 50% of atoms held. In rev-vdW-DF2's tests of this slab with Cl, CO and an adatom, a finer k-mesh than the energies' moved an energy of adsorption by up to 0.01 eV (0.6%), a wider cell (where the site was the same) by 0.04 eV (2.1%), and more held layers by 0.06 eV (3.0%), where the percentages are of those energies' mean size. The clean slab has no moment in rev-vdW-DF2, but r²SCAN+rVV10 has a magnetic state that is 3 meV an atom lower, which isn't used.", "method": "Plane-wave PAW DFT in our DFT code. rev-vdW-DF2 made the structures and vibrations, from starts that learned potentials proposed, and r²SCAN+rVV10, optB88-vdW and RPBE are single points on those structures. optB88-vdW is close kin to rev-vdW-DF2, so their agreement shows little. RPBE has no dispersion, so it binds large fragments too weakly, to the slab and to each other. A star marks what is adsorbed. Energies are electronic, with no zero-point energy unless they say so. PET-MAD ran with D3 dispersion. The slab is Rh64, with its lowest 32 atoms held, in a cell of 1.01 nm² by 22.5 Å, with a dipole correction. Its k-mesh is 2×2 shifted for structures and 3×3 shifted for energies, which are extrapolated from a Gaussian smearing of 0.2 eV. Each energy had a search for lower electronic states. rev-vdW-DF2's also tested for a magnet, and the other methods have spin only where it found one. In a bond or a structure the slab's atoms are marked (s) and the layer's (l), and z is from the slab's highest atom under the layer alone. Atoms count as bonded within 1.22 times the sum of their covalent radii plus 0.1 Å, and hollows of different stacking aren't told apart. Wavenumbers are with the slab held still, so by the reduced mass the stretch of a bond to one of its atoms is too low, by up to about half where that atom is much the lighter. The layer is held still too, so the stretch of a heavy atom's bond to one of its light atoms can be several times too low. The layer's copies are spectators, and whatever the equation names is added to them. Every structure has that same count, which stay whole on the slab but are arranged anew, and its energy is taken against the layer alone, as its own search arranged it, which needn't be the lowest way. What is added can squeeze the spectators into the rest of a small cell, which can cost more than on a wide face at this coverage. Only a metal atom that is added, bare or in a complex, may bond to spectators, and not if one of its ligands is their like. Any other bond to one counts as another species, and so as another step. Whether such a layer would form, or last at a process's temperature, isn't tested here.", "the_layer_alone_in_rev-vdW-DF2": {"copies_by_their_bonds": {"F to 2 Rh": 6, "F to 1 Rh": 4, "F to 3 Rh": 2}}, "known_errors": ["Against 9 binding energies of H, O and small molecules on Ru, Rh and Ir, derived from measurements, the mean absolute error was 0.33 eV (29% of the mean size) in rev-vdW-DF2, 0.49 (43%) in r²SCAN+rVV10, 0.33 (29%) in optB88-vdW and 0.29 (25%) in RPBE. In rev-vdW-DF2, all of them were too strong. RPBE's error is mostly that of NH₃ and two alkanes, which it binds too weakly or not at all. In rev-vdW-DF2, 7 differences between them of over 0.2 eV (0.61 on average) were 25% off, and 100% had the right sign. So rev-vdW-DF2 missed our pass mark (0.2 eV and 25%, with differences under 50% off and 85% right in sign). Trends between faces are barely tested. No measured case had a halogen, a precursor or a large ligand, or was on Mo or a compound.", "That check is of clean faces. Among spectators only two values were checked, water's binding among O on Ru and CO's barrier to burning among O on Rh (with 0.44 of a layer, against the measured 0.5), and the mean absolute error was 0.18 eV (20% of the mean size) in rev-vdW-DF2, 0.33 (37%) in r²SCAN+rVV10, 0.18 (21%) in optB88-vdW and 0.27 (30%) in RPBE. These are too few for a pass.", "A lower arrangement may exist. A fragment that is no step's reactant has seldom had such a start.", "Of 161 random states and tops on covered faces, a search twice as long from another seed found one lower by over 0.1 eV for 29 (18%), by 1.12 eV at most, and only a higher one for 25. It found one for 1 of the 2 that had none.", "In 14 random cases with no spin in the narrower cells, VASP's r²SCAN+rVV10 gave the saddles' heights over their two ends within 0.008 eV of this program's on average (1.0% of their mean size), and 0.04 eV at worst."], "search": "The learned potential PET-MAD relaxed 56 starts, and then 32 changes to the lowest. Some were set aside, as it bonded to a spectator (8 starts). Another learned potential relaxed the lowest again. DFT relaxed 5 of the proposed structures.", "reaction": "2 H2O(g) + CH4(g) → HCOO* + 3.5 H2(g)", "its_energy_eV": {"covered": {"rev-vdW-DF2": 2.25, "r²SCAN+rVV10": 2.2, "optB88-vdW": 2.11, "RPBE": 3.73, "range": "1.62 eV, 63% of their mean size (0.14 eV without RPBE)", "signs": "agree"}, "clean": {"rev-vdW-DF2": 1.13, "r²SCAN+rVV10": 1.17, "optB88-vdW": 0.98, "RPBE": 2.0}}, "rise_from_the_clean_face_eV": {"rev-vdW-DF2": 1.12, "r²SCAN+rVV10": 1.03, "optB88-vdW": 1.13, "RPBE": 1.73, "range": "0.70 eV, 56% of their mean size (0.10 eV without RPBE)", "signs": "agree"}, "in_rev-vdW-DF2": {"bonded": "O to 1 Rh (×2)", "bonded_on_the_clean_face": "O to 1 Rh (×2)", "bonds_to_the_slab_Å": {"O1–Rh(s)": [2.04], "O4–Rh(s)": [2.03]}, "own_bonds_Å": {"O1–C2": 1.27, "C2–H3": 1.1, "C2–O4": 1.27}, "bader_charge_e": -0.27, "bader_charges_e": {"O1": -1.0, "C2": 1.6, "H3": 0.14, "O4": -1.01}, "work_function_eV": {"the_layer_alone": 8.14, "with_it": 7.41}, "wavenumbers_cm-1": "145 170 213 339 364 394 741 955 1293 1299 1445 3003", "to_the_nearest_spectators_Å": ["O1–F(l) 2.58", "C2–F(l) 2.65", "C2–F(l) 2.65"], "structure_Å": "O1 0.00 0.00 2.00; C2 -0.60 0.96 2.56; H3 -0.61 0.96 3.66; O4 -1.19 1.93 2.00; Rh(s) 0.14 -0.18 -0.02; Rh(s) -1.16 2.09 -0.03; F(l) 2.15 -1.35 1.59; F(l) 1.58 2.29 1.84; F(l) -2.59 -0.62 1.82"}, "run_times": ["a search for a fragment's layers with the learned potential PET-MAD (88 atoms): 1,709 s on 16 vCPUs (AMD EPYC).", "anneals by molecular dynamics, and relaxations with a learned potential, and not DFT (76 atoms): 104 s on one shared H100.", "relaxations with a learned potential, and not DFT, 2 runs (76 to 80 atoms): 2 s each on one shared H100.", "rev-vdW-DF2 relaxation of a slab in our DFT code, 9 runs (76 to 80 atoms): 58 to 162 s each on 16 vCPUs (AMD EPYC, Intel Xeon).", "rev-vdW-DF2 single point on a slab in our DFT code, with a search for lower electronic states, 3 runs (76 to 80 atoms): 21 to 419 s each on 16 vCPUs (AMD EPYC, Intel Xeon).", "a search for a fragment's poses with the learned potential PET-MAD (68 atoms): 544 s on 16 vCPUs (AMD EPYC).", "a search for a fragment's poses among spectators with the learned potential PET-MAD (80 atoms): 426 s on 16 vCPUs (Intel Xeon).", "r²SCAN+rVV10 single point on a slab in our DFT code, with a search for lower electronic states, 2 runs (76 to 80 atoms): 120 to 232 s each on 16 vCPUs (AMD EPYC, Intel Xeon).", "optB88-vdW single point on a slab in our DFT code, with a search for lower electronic states, 2 runs (76 to 80 atoms): 36 to 149 s each on 16 vCPUs (AMD EPYC, Intel Xeon).", "RPBE single point on a slab in our DFT code, with a search for lower electronic states, 2 runs (76 to 80 atoms): 35 to 40 s each on 16 vCPUs (AMD EPYC).", "rev-vdW-DF2 force constants of an adsorbate by finite differences in our DFT code (80 atoms): 1,187 s on 16 vCPUs (Intel Xeon)."]}